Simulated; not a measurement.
{"molecule": "TaCl2Br", "what": "The cross section and rate for the ionisation of bromodichlorotantalum by electrons, with its polarisability, in the gas", "formula": "BrCl2Ta", "about": "Each species is calculated as one molecule in vacuum, in its lowest form found. Molecules are chosen to fill series, and some have never been made.", "series": ["The ions of MCl2Br, in the gas", "The ions of TaCl2X, in the gas", "The ions of TaClₙBr, in the gas", "The ions of TaCl₃₋ₙBrₙ, in the gas", "The ions of TaCl2Brₙ, in the gas"], "method": {"structure": "The lowest form found of the neutral, a triplet, from starts that the learned potential OrbMol-v2 proposed. It was relaxed in ωB97X-D3(BJ), in PySCF.", "cross_section": "The binary-encounter-Bethe (BEB) model of Kim and Rudd (Phys. Rev. A 50, 3954), a formula with no fitted constant, on the binding and kinetic energies of Hartree–Fock orbitals from PySCF 2.15.1. Those are in def2-TZVP. The level with the largest share (92%) of the orbital that ωB97X-D3(BJ)'s ion lacks is moved to ωB97M-V's vertical ionisation energy, as is any that lies above that, and the others keep Hartree–Fock's energies, which are often too deep. The rates depend strongly on those levels, so they're rougher than the peak. It's the total over all the ions that a collision gives, but leaves out excitation followed by autoionisation. Orbitals of like energies are listed together. Atoms beyond Ne have that basis uncontracted, and SBKJC core potentials, after Huo and Kim (Chem. Phys. Lett. 319, 576). Ionisation from those cores is left out.", "on_G₀W₀'s_levels": "The same sum, on ωB97X-D3(BJ)'s orbitals in that basis, with their binding energies from PySCF's G₀W₀ (density-fitted, by analytic continuation), and with no level moved. Each estimates a band of the photoelectron spectrum, without spin–orbit coupling, though beyond about 20 eV a real band often breaks up into satellites. Levels that DFT puts deeper than 40 eV only keep DFT's energies, and are marked so. A level's make-up is Löwdin's, in the free atoms' orbitals. Each spin has levels of its own, which only roughly stand for the ion's multiplets.", "dipole_and_polarisability": "ωB97M-V without its VV10 term, in PySCF, with all electrons in x2c-TZVPPall and diffuse functions. The polarisability is the electronic part alone, from the dipole in small static fields."}, "checks_against_measurements": ["On 1 measured peak cross section of a transition metal's compound, BEB on Hartree–Fock's levels is off by 0.30 Å² (2.0%), but that is too few to judge. BEB on G₀W₀'s levels is off by 9.7%.", "The rates, and the cross sections away from the peak, aren't checked.", "On 23 measured first photoelectron bands of transition metals' compounds (mostly closed shells), G₀W₀ is off by a mean of 0.25 eV (2.6%) and at most 0.7 eV, which passes the limit of 5% that was set beforehand. Their deeper levels aren't checked.", "On 16 measured polarisabilities (of hydrides, halides, three metallocenes and OsO4), ωB97M-V is off by a mean of 0.31 Å³ (3.6%), which passes the limit of 6% that was set beforehand, as do its trends. It had no case like this one, so this counts as unchecked."], "doubts": ["Some of these results are doubtful; see the notes after them."], "vertical_ionisation_energy_eV": {"ωB97M-V": 7.75, "PBE0-D3(BJ)": 7.68, "r²SCAN-D4": 7.56, "B2GP-PLYP-D3(BJ)": 7.53, "CCSD(T)": 7.6}, "Hartree–Fock_orbitals_[binding_eV,kinetic_eV,electrons]": [[9.2, 37.1, 1, "moved to the ionisation energy"], [10.3, 32.5, 1], [11.7, 17.9, 3], [12.6, 21.1, 1], [13.0, 21.6, 2], [13.5, 22.7, 3], [13.8, 22.5, 5], [14.5, 26.2, 2], [15.6, 24.7, 2], [27.8, 14.1, 2], [29.9, 15.8, 4], [48.6, 47.8, 1], [49.6, 46.5, 1], [50.7, 45.9, 1], [52.3, 45.8, 3], [88.9, 36.1, 1], [90.7, 35.6, 1]], "BEB_cross_section_Å²": {"8 eV": 0.0265, "10 eV": 0.252, "12 eV": 0.623, "15 eV": 2.3, "20 eV": 6.03, "30 eV": 10.5, "50 eV": 13.7, "70 eV": 14.2, "100 eV": 13.6, "200 eV": 10.4, "500 eV": 5.99, "1000 eV": 3.6}, "its_peak": {"eV": 68, "Å²": 14.2}, "BEB_rate_coefficient_for_Maxwellian_electrons_m³_per_s": {"kT = 2 eV": {"value": 4.6e-16, "with_the_methods'_highest_and_lowest_ionisation_energies": [4.6e-16, 5e-16]}, "kT = 3 eV": {"value": 3.4e-15, "with_the_methods'_highest_and_lowest_ionisation_energies": [3.4e-15, 3.5e-15]}, "kT = 5 eV": {"value": 2.1e-14, "with_the_methods'_highest_and_lowest_ionisation_energies": [2.1e-14, 2.2e-14]}, "kT = 10 eV": {"value": 1.1e-13, "with_the_methods'_highest_and_lowest_ionisation_energies": [1.1e-13, 1.1e-13]}}, "on_G₀W₀'s_levels": {"G₀W₀_levels_[binding_eV,kinetic_eV,electrons,make-up]": [[7.5, 38.9, 1, "69% Ta 5d, 22% Br 4p"], [8.7, 31.6, 1, "72% Ta 5d, 25% Ta 6s"], [11.1, 18.5, 3, "86% Br 4p"], [11.6, 19.6, 1, "76% Br 4p"], [12.3, 22.2, 2, "58% Br 4p, 35% Cl 3p"], [12.7, 23.0, 5, "90% Cl 3p"], [13.0, 22.5, 3, "68% Cl 3p"], [13.6, 26.4, 2, "78% Cl 3p"], [14.5, 24.7, 2, "76% Cl 3p"], [23.7, 14.4, 2, "91% Br 4s"], [25.2, 15.8, 4, "89% Cl 3s"], [45.2, 46.8, 2, "99% Ta 5p", "DFT's"], [46.7, 46.1, 4, "98% Ta 5p", "DFT's"], [80.6, 36.4, 2, "99% Ta 5s", "DFT's"]], "BEB_cross_section_Å²": {"8 eV": 0.0526, "10 eV": 0.405, "12 eV": 1.0, "15 eV": 3.41, "20 eV": 7.55, "30 eV": 12.5, "50 eV": 15.8, "70 eV": 16.2, "100 eV": 15.3, "200 eV": 11.6, "500 eV": 6.61, "1000 eV": 3.95}, "its_peak": {"eV": 64, "Å²": 16.2}, "BEB_rate_coefficient_for_Maxwellian_electrons_m³_per_s": {"kT = 2 eV": 6.8e-16, "kT = 3 eV": 4.7e-15, "kT = 5 eV": 2.7e-14, "kT = 10 eV": 1.3e-13}, "agreement": "Its first level, at 7.53 eV, is 2% below ωB97M-V's vertical ionisation energy without its spin–orbit shift. Its peak is 14% above that on Hartree–Fock's levels, and its rate at kT = 3 eV is 39% above theirs."}, "in_ωB97M-V": {"dipole_moment_D": 0.96, "mean_polarisability_Å³": 14.3}, "atoms_in_ωB97X-D3(BJ)_Å": "Ta 0.000 0.000 0.000; Cl 0.733 -2.147 0.154; Cl -1.989 0.854 -0.695; Br 1.648 1.669 0.667", "notes_on_the_results": {"doubts": ["The methods disagree on the spin of TaCl2Br: the singlet is lower in ωB97M-V, by up to 0.04 eV. The relaxed TaCl2Br is taken as the triplet in every method."]}, "run_times": ["ωB97X-D3(BJ) relaxations of a neutral species, with its vibrations, and its single points in four functionals and with spin–orbit coupling, and its ions at that structure, its Hartree–Fock orbitals and its dipole in small fields, in PySCF (4 atoms): 1,102 s on 8 vCPUs (AMD EPYC).", "ωB97X-D3(BJ) single points of a neutral and its cation, with the neutral's Hartree–Fock orbitals and G0W0 levels, in PySCF (4 atoms): 64 s on 4 vCPUs (AMD EPYC)."]}